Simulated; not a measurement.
{"formula": "Y2V3O9", "space_group": "P2_1", "property": "Bader charges", "method": {"name": "r²SCAN+U (U = 1 eV on V), with Bader's analysis of the density", "program": "our DFT code", "known_error": "In our tests on over 100 crystals, our DFT code's and VASP's mean charges of an element differed by 0.01 e in the median, and by about 0.3 e at most, in perchlorates, where our DFT code's match a calculation with all the electrons."}, "notes": ["Sites are numbered by element in the order of the structure's list, and are given only where an element's atoms differ by 0.05 e or more.", "A Bader charge is not an oxidation state: in a salt it's usually smaller, and in an alloy it also counts how the atoms share the space.", "Our own script averages the atoms' charges, and gives any maximum of the density on a bond between two like atoms of a non-metal or metalloid to those atoms.", "The remaining notes are on the crystal's structure and ground state.", "r²SCAN+U can choose the wrong magnetic order, or give one to a crystal that really has none.", "A U can give moments to a compound with one d electron that really has none, as it does the metal SrVO₃, and VO₂, whose ions really pair.", "With a U, an order of the d orbitals can distort a crystal far more than it really does."], "structure": {"cell": {"a": 5.218, "b": 16.157, "c": 7.564, "beta": 90.01}, "sites": [["Y", "2a", 0.2268, 0, 0.0034], ["Y", "2a", 0.2452, 0.3288, 0.9977], ["Y", "2a", 0.258, 0.0311, 0.5042], ["Y", "2a", 0.2692, 0.7056, 0.5002], ["V", "2a", 0.2345, 0.1797, 0.2459], ["V", "2a", 0.2446, 0.8478, 0.2546], ["V", "2a", 0.2518, 0.5131, 0.7271], ["V", "2a", 0.2557, 0.1819, 0.7582], ["V", "2a", 0.2568, 0.8522, 0.7415], ["V", "2a", 0.2599, 0.518, 0.2268], ["O", "2a", 0.009, 0.7546, 0.7789], ["O", "2a", 0.0313, 0.7609, 0.2143], ["O", "2a", 0.0446, 0.4187, 0.1862], ["O", "2a", 0.0534, 0.0792, 0.2245], ["O", "2a", 0.0555, 0.4225, 0.8186], ["O", "2a", 0.0606, 0.0756, 0.7742], ["O", "2a", 0.1476, 0.1716, 0.506], ["O", "2a", 0.1812, 0.505, 0.5046], ["O", "2a", 0.187, 0.8495, 0.5012], ["O", "2a", 0.3054, 0.181, 0.9906], ["O", "2a", 0.3346, 0.5286, 0.0053], ["O", "2a", 0.3442, 0.8625, 0.003], ["O", "2a", 0.4274, 0.9541, 0.2759], ["O", "2a", 0.4358, 0.9531, 0.7222], ["O", "2a", 0.457, 0.6124, 0.3192], ["O", "2a", 0.4693, 0.2766, 0.7133], ["O", "2a", 0.4698, 0.6141, 0.6872], ["O", "2a", 0.4905, 0.2777, 0.2725]], "relaxed_in": "r²SCAN+U (U = 1 eV on V)", "starting_structure": "a calculated one from the Materials Project"}, "values": {"mean_charges_e": {"Y": 2.25, "V": 2.2, "O": -1.23}, "charges_of_unlike_sites_e": {"O1": -1.15, "O2": -1.19, "O3": -1.28, "O4": -1.26, "O5": -1.28, "O6": -1.28, "O7": -1.31, "O8": -1.15, "O9": -1.17, "O10": -1.15, "O11": -1.15, "O12": -1.31, "O13": -1.28, "O14": -1.25, "O15": -1.28, "O16": -1.22, "O17": -1.28, "O18": -1.18}, "mean_basin_volumes_Å3": {"Y": 11.8, "V": 6.9, "O": 12.7}}, "ground_state": {"method": "r²SCAN+U", "program": "our DFT code", "energy_above_hull_meV_per_atom": 108, "magnetic_order": "ferromagnetic"}, "notes_on_the_results": {"notes": ["The remaining notes are on the crystal's structure and ground state.", "The crystal's relaxation began in space group P2_12_12_1 with 56 atoms in the primitive cell, and didn't keep that symmetry."]}, "run_times": {"this_property": ["Our DFT code, r²SCAN+U single point with Bader charges (56 atoms, 64 k-points, spin-polarised): 6.7 min on 16 vCPUs (AMD EPYC)."]}}